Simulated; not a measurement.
{"formula": "Ti5Zn2Sn", "space_group": "I4/mmm", "property": "plasma frequency and Fermi velocity", "method": {"name": "r²SCAN", "program": "The DFT code and BoltzTraP2 26.3.1", "known_error": "In our tests on 28 metals, its plasma frequencies missed the measured ones by 13% in the median and were mostly too high, most of all in the magnets Fe and FeSn, at 1.7 and 2.6 times the measured."}, "notes": ["BoltzTraP2 interpolated the bands from 918 irreducible k-points. The sums over the Fermi surface are at 300 K, without spin–orbit coupling. The plasma frequency is Drude's, unscreened. All electrons are taken to have one mean free path λ, which isn't calculated. Correlations that make electrons heavier are left out.", "These are the figures of the magnetic order that is given, and can change much with that order.", "The remaining notes are on the crystal's structure and ground state.", "r²SCAN can give a metal moments that are too large, or that the real one lacks, and can choose the wrong order."], "caution": "The crystal's structure or ground state is in some doubt; see the notes after the results.", "structure": {"cell": {"a": 4.043, "c": 16.431}, "sites": [["Ti", "2a", 0, 0, 0], ["Ti", "8g", 0, 0.5, 0.1342], ["Zn", "4e", 0, 0, 0.2498], ["Sn", "2b", 0, 0, 0.5]], "relaxed_in": "r²SCAN", "starting_structure": "a calculated one from the Alexandria database"}, "values": {"plasma_frequency_eV": 3.14, "rms_fermi_velocity_1e5_m_per_s": 3.18, "resistivity_times_mean_free_path_1e-16_ohm_m2": 17.6, "lowest_plasma_frequency_eV": 2.33, "highest_plasma_frequency_eV": 3.47, "resistivity_times_mean_free_path_along_best_axis_1e-16_ohm_m2": 15.3, "resistivity_times_mean_free_path_along_worst_axis_1e-16_ohm_m2": 25.6, "spin_polarisation_of_current_percent": -24}, "ground_state": {"method": "r²SCAN", "program": "dft", "energy_above_hull_meV_per_atom": 25, "magnetic_order": "ferrimagnetic", "kind_of_order_is_decided_in_this_method": false}, "notes_on_the_results": {"notes": ["The plasma frequency is 3.47 eV in the ab plane and 2.33 along c, with a root mean square of 3.14.", "The resistivity times λ is 15.3 × 10⁻¹⁶ Ω m² in the ab plane and 25.6 along c, with a harmonic mean of 17.6.", "The mean plasma frequency is 1.93 eV for the majority spin and 2.47 eV for the minority spin, which add in squares. In these sums the two spins have 0.30 and 0.33 states per eV and atom, with root-mean-square velocities of 2.83 and 3.47 × 10⁵ m/s. With one relaxation time, the current's spin polarisation is 24%, in favour of the minority spin.", "The remaining notes are on the crystal's structure and ground state.", "The magnetic order is undecided, since the lowest states are too close to rank with confidence."]}, "run_times": {"this_property": ["r²SCAN single point with band energies, 7 runs (8 atoms, 784 k-points, spin-polarised): from 13 s (bands at 60 k-points) to 33 s (bands at 918 k-points) on 16 vCPUs (AMD EPYC), summing to 2.6 min.", "BoltzTraP2, band interpolation and Boltzmann transport, 4 runs (8 atoms): from 4 s (12 bands, 60 irreducible k-points) to 10 s (13 bands, 918 irreducible k-points) on 4 vCPUs (AMD EPYC), summing to 27 s.", "Together these used 44 vCPU-minutes."]}}